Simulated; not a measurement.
{"formula": "SrCo3Pd4O12", "space_group": "Im-3", "property": "Bader charges", "method": {"name": "r²SCAN+U (U = 2.3 eV on Co), with Bader's analysis of the density", "program": "our DFT code", "known_error": "In our tests on over 100 crystals, our DFT code's and VASP's mean charges of an element differed by 0.01 e in the median, and by about 0.3 e at most, in perchlorates, where our DFT code's match a calculation with all the electrons."}, "notes": ["A Bader charge is not an oxidation state: in a salt it's usually smaller, and in an alloy it also counts how the atoms share the space.", "Our own script averages the atoms' charges, and gives any maximum of the density on a bond between two like atoms of a non-metal or metalloid to those atoms.", "Electrons between the atoms, as in an electride, count as an atom's unless the density has a maximum there.", "The remaining notes are on the crystal's structure and ground state.", "r²SCAN+U can choose the wrong magnetic order, or give one to a crystal that really has none."], "caution": "The crystal's structure or ground state is in some doubt; see the notes after the results.", "values": {"mean_charges_e": {"Sr": 1.64, "Co": 1.5, "Pd": 1.39, "O": -0.98}, "mean_basin_volumes_Å3": {"Sr": 14.7, "Co": 9.2, "Pd": 11.2, "O": 10.6}}, "structure": {"cell": {"a": 7.535}, "sites": [["Sr", "2a", 0, 0, 0], ["Co", "6b", 0, 0.5, 0.5], ["Pd", "8c", 0.25, 0.25, 0.25], ["O", "24g", 0, 0.1725, 0.3174]], "relaxed_in": "r²SCAN+U (U = 2.3 eV on Co)", "starting_structure": "a calculated one from the Open Quantum Materials Database"}, "ground_state": {"method": "r²SCAN+U", "program": "our DFT code", "energy_above_hull_meV_per_atom": 77, "magnetic_order": "antiferromagnetic"}, "notes_on_the_results": {"notes": ["The remaining notes are on the crystal's structure and ground state.", "The crystal comes out as a metal with its U, which suits insulators: a U favours moments, and an order of charges or orbitals that would open a gap can be missed."]}, "run_times": {"this_property": ["Our DFT code, r²SCAN+U single point with Bader charges (40 atoms, 256 k-points, spin-polarised): 51 s on 16 vCPUs (AMD EPYC)."]}}